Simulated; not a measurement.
{"property": "formation energy and charge levels of a defect in a 2D semiconductor or insulator", "host": "monolayer MoS₂ (2H)", "formula": "MoS2", "defect": "Li on a site of S", "symbol": "Li_S", "series": ["Atoms on a site of S, in monolayer MoS₂, with what is put in changing", "Monolayers with Li on the site of an anion, with the host changing"], "method": "Plane-wave PAW DFT in our DFT code, on a free-standing monolayer that repeats only in its plane, with no symmetry and no vibrations. r²SCAN+rVV10 made 88 rough relaxations in a cell of 48 sites at one k-point, from different sites, remade bonds, random moves and net spins, and from the lowest neutral shapes among 120 relaxations in a learned potential. The search had no starts from the learned potential PET-MAD. In 3,051 other cases its starts gave a neutral form over 0.1 eV (4% of a typical gap) below the other first starts' in 1.0%, and such a form of another defect in 2.4%. That test covered only neutral states. r²SCAN+rVV10 relaxed the lowest few at each charge in the main cell of 108 sites at Γ, and HSE06, which has no dispersion here, relaxed the lowest few of those, and each charge's shape at the next. r²SCAN+rVV10 also tried HSE06's lowest. rev-vdW-DF2 relaxed only r²SCAN+rVV10's lowest, or failing that HSE06's. Each of these three functionals has its own lattice, which is held. Forces were brought under 0.025 eV/Å. The charges from −2 to +2 were tried. The screened hybrid is a single point on HSE06's structure. It is r²SCAN with a share of exact exchange that follows the sheet's calculated screening, from 6% at short range to 100% at long range. Spin–orbit coupling is only in the values that name it, which are single points with any moment along the normal. Each listed charge's lowest state in the main cell was tested by our DFT code's search for lower electronic states. A charged cell is corrected to a lone defect by our own form of the dielectric-slab correction (after Komsa and others, Phys. Rev. X 4, 031044), with r²SCAN+rVV10's static polarisabilities and the far atoms' potentials.", "lab_check_and_known_error": "This kind missed its lab check for levels, sites and ionisation energies, and passed it for the type of doping. The levels were measured by tunnelling in Mo and W dichalcogenides on substrates, while these sheets are free, and are themselves uncertain by 0.1 to 0.35 eV. With spin–orbit shifts added, HSE06's one-electron levels missed 21 measured depths by 0.30 eV on average (14% of the gap, against a mark of 10%), mostly by being shallower, and ordered 87% of clearly different pairs rightly. Its charge transition levels missed 12 by 0.29 eV (15%), the screened hybrid's by 0.27 (14%), and both ordered only 55% rightly. HSE06 had the measured type of doping in 24 of 26 cases, and the site, shape or spin in 10 of 14, some of them measured on thicker crystals, and two hosts' ionisation energies missed by 3% on average. Before doubtful measurements were set aside those were 25 of 29, 10 of 15 and, for three hosts, 6%. No formation energy was checked against a measurement. In r²SCAN+rVV10, and mostly in Mo and W dichalcogenides, a cell about twice as large moved formation energies and levels by 0.02 eV on average (under 1% of the mean energy or gap), though a shallow carrier's can move by 0.2. In that functional VASP repeated 49 formation energies to 0.02 eV on average (0.7% of their mean size), and 99 levels to under 0.01 eV (0.3% of the gap). In 59 cases from across this kind, a search with three times the starts found an HSE06 state that was over 0.1 eV lower (4% of a typical gap) at 10 of 195 charges, by up to 0.85 eV, though at none in a Mo or W dichalcogenide.", "definitions": "A defect counts as named while its guests stay near their sites and no other atom leaves its own by most of a bond. Other defects of the same atoms, such as swaps, weren't searched in full. Charge transition levels are thermodynamic, between the lowest shapes and spins found at each charge, and include the weakly screened energy of charging a sheet in vacuum. Of the band gaps, only the screened hybrid's and G₀W₀'s have that energy too, so a level just beyond another method's edge (a negative depth) can be inside a free sheet's gap. The screened hybrid's depths can be a few tenths of an eV too large, as its gap is mostly wider than G₀W₀'s and lacks spin–orbit coupling. A substrate or a dielectric would narrow the gap, and make donors and acceptors shallower. A carrier spreads over the cell if its mean weight on the outer half of the atoms is over 60% of that on all. A charge that is only such a carrier isn't counted, and a method that doesn't hold a charge has no value for its levels. A defect that is positive at mid-gap acts as a donor, and one that is negative as an acceptor, while a neutral one may still be a deep trap. There two charges are given where a level lies within 0.1 eV, and a neutral defect's spread carrier counts as given up. The screening length is 2π times the in-plane polarisability. One-electron levels are Kohn–Sham eigenvalues above that method's valence band, aligned by the far atoms with no charge correction. They're among the ten bands on either side of the last filled one, less those that spread over the cell. Without spin or spin–orbit coupling each holds two electrons. HSE06's solid reservoirs have r²SCAN+rVV10's cells, which are scaled to its own minimum unless they hold layers, chains or molecules. In a limit that is rich in one of the host's elements, the monolayer sets the other's, and no further compound is considered. A method in which the monolayer is unstable against its elements has no such limits. Heights count from the bent sheet, and nearest atoms are in Å from the defect's middle, with z along the normal. Moments are Hirshfeld's. A small v is a vacancy.", "notes": ["At the charge +2, r²SCAN+rVV10 didn't hold a further hole at the defect.", "In HSE06 the level to the charge -2 lies well inside the conduction band, and isn't listed."], "host_values": {"lattice_constants_Å": {"HSE06": [3.15], "r²SCAN+rVV10": [3.172], "rev-vdW-DF2": [3.17]}, "bonds_in_HSE06_Å": {"Mo–S": [2.39]}, "band_gap_eV": {"HSE06": 2.22, "screened hybrid": 2.75, "r²SCAN+rVV10": 1.77, "rev-vdW-DF2": 1.73, "r²SCAN+rVV10 with spin–orbit coupling": 1.73, "G₀W₀ from r²SCAN, on HSE06's structure": 2.49}, "valence_band_from_the_vacuum_eV": {"HSE06": -6.38, "screened hybrid": -6.66, "r²SCAN+rVV10": -6.16, "rev-vdW-DF2": -6.16, "r²SCAN+rVV10 with spin–orbit coupling": -6.12}, "static_screening_length_in_r²SCAN+rVV10_Å": 42.2, "formation_energy_eV_per_formula_unit": {"HSE06": -2.92, "r²SCAN+rVV10": -2.78, "rev-vdW-DF2": -2.68}}, "formation_energy_when_neutral_eV": {"from bcc Li and α-S": {"HSE06": 1.77, "r²SCAN+rVV10": 1.82, "rev-vdW-DF2": 1.85}, "on the two limits": "They are lower bounds, since a guest's own compounds with the host's elements may form first, which can raise them by several eV.", "Mo-rich, with Li from bcc Li": {"HSE06": 0.31, "r²SCAN+rVV10": 0.44, "rev-vdW-DF2": 0.52}, "S-rich, with Li from bcc Li": {"HSE06": 1.77, "r²SCAN+rVV10": 1.82, "rev-vdW-DF2": 1.85}}, "charge_with_the_Fermi_level_at_mid_gap": {"HSE06": "0", "screened hybrid": "0", "r²SCAN+rVV10": "0", "rev-vdW-DF2": "0"}, "charges_stable_within_the_gap": {"HSE06": [1, 0, -1], "screened hybrid": [1, 0, -1]}, "charge_transition_levels": [{"transition": "(+1/0)", "from_the_vacuum_eV": {"HSE06": -5.62, "screened hybrid": -5.6, "r²SCAN+rVV10": -5.6, "rev-vdW-DF2": -5.56, "r²SCAN+rVV10 with spin–orbit coupling": -5.6}, "above_the_valence_band_eV": {"HSE06": 0.76, "screened hybrid": 1.06, "r²SCAN+rVV10": 0.56, "rev-vdW-DF2": 0.6, "r²SCAN+rVV10 with spin–orbit coupling": 0.53}, "below_the_conduction_band_eV": {"HSE06": 1.46, "screened hybrid": 1.69, "r²SCAN+rVV10": 1.21, "rev-vdW-DF2": 1.13, "r²SCAN+rVV10 with spin–orbit coupling": 1.2}}, {"transition": "(0/-1)", "from_the_vacuum_eV": {"HSE06": -4.61, "screened hybrid": -4.58, "r²SCAN+rVV10": -4.58, "rev-vdW-DF2": -4.56, "r²SCAN+rVV10 with spin–orbit coupling": -4.58}, "above_the_valence_band_eV": {"HSE06": 1.76, "screened hybrid": 2.08, "r²SCAN+rVV10": 1.58, "rev-vdW-DF2": 1.6, "r²SCAN+rVV10 with spin–orbit coupling": 1.54}, "below_the_conduction_band_eV": {"HSE06": 0.46, "screened hybrid": 0.67, "r²SCAN+rVV10": 0.19, "rev-vdW-DF2": 0.12, "r²SCAN+rVV10 with spin–orbit coupling": 0.19}}], "agreement_of_the_methods": "HSE06, r²SCAN+rVV10 and rev-vdW-DF2 agree on the sign of the formation energy from the elements, and span 0.08 eV, or 4% of the largest. HSE06, screened hybrid, r²SCAN+rVV10 and rev-vdW-DF2 agree on its charge at mid-gap. From the vacuum, the 4 functionals' (+1/0) levels span 0.06 eV, or 3% of HSE06's gap. From the vacuum, the 4 functionals' (0/-1) levels span 0.05 eV, or 2% of HSE06's gap.", "states": [{"charge": 1, "method": "HSE06", "net_spin_μB": 0, "structure": "One Li lies 1.02 Å outwards and 0.93 Å sideways from a site of S, with 2 S at 2.52 Å and 2 Mo at 3.04 Å. From it, that site's other neighbours are 1 Mo at 3.75 Å.", "Bader_charges_e": ["Li +0.91"], "one_electron_levels_in_the_gap_eV": {"HSE06": ["1.55: empty, 69% on Mo, 28% on S", "1.58: empty, 69% on Mo, 29% on S"], "r²SCAN+rVV10 with spin–orbit coupling": ["1.02 (×2): empty", "1.07 (×2): empty"]}, "charge_correction_eV": 0.87, "nearest_atoms": ["Li 0.00 0.46 2.52", "Mo 0.00 -2.23 -0.09", "Mo -1.53 0.42 -0.11", "Mo 1.53 0.42 -0.11", "S 1.53 2.19 1.50", "S -1.53 2.19 1.50", "S 3.06 -0.47 1.49", "S -3.06 -0.47 1.49", "S 1.53 -3.12 1.49", "S -1.54 -3.12 1.49", "S 0.00 -0.47 -1.67"], "next_states_found": [{"higher_by_eV": {"HSE06": 0.03}, "net_spin_μB": 0, "structure": "One Li lies 1.08 Å outwards and 0.88 Å sideways from a site of S, with 2 S at 2.57 Å and 1 Mo at 2.85 Å. From it, that site's other neighbours are 2 Mo at 3.54 Å."}]}, {"charge": 0, "method": "HSE06", "net_spin_μB": 1, "structure": "One Li lies 0.79 Å outwards and 0.68 Å sideways from a site of S, with 2 S at 2.60 Å and 3 Mo at 2.91 (×2) and 3.37 Å.", "largest_moments_μB": ["Mo 0.52", "Mo 0.52", "Mo -0.14", "Mo -0.07"], "Bader_charges_e": ["Li +0.91"], "one_electron_levels_in_the_gap_eV": {"HSE06": ["0.69: up, filled, 68% on Mo, 29% on S", "1.87: up, empty, 71% on Mo, 26% on S", "1.93: down, empty, 70% on Mo, 27% on S", "2.05: down, empty, 67% on Mo, 30% on S"], "r²SCAN+rVV10 with spin–orbit coupling": ["0.74: filled", "1.33: empty", "1.40: empty", "1.51: empty"]}, "nearest_atoms": ["Li 0.00 0.00 2.26", "Mo 0.00 -2.41 -0.09", "Mo 1.58 0.19 -0.17", "Mo -1.59 0.19 -0.17", "S 1.53 1.95 1.47", "S -1.54 1.95 1.47", "S 1.54 -3.31 1.49", "S -1.55 -3.31 1.49", "S -3.09 -0.69 1.47", "S 3.08 -0.69 1.47", "S -0.01 -0.67 -1.69"]}, {"charge": -1, "method": "HSE06", "net_spin_μB": 2, "structure": "One Li lies 0.62 Å outwards from a site of S, with 3 Mo at 2.88 (×2) and 2.90 Å.", "largest_moments_μB": ["Mo 0.62", "Mo 0.62", "Mo 0.62", "Mo -0.08", "Mo -0.08", "Mo -0.08"], "Bader_charges_e": ["Li +0.90"], "one_electron_levels_in_the_gap_eV": {"HSE06": ["0.92 (×2): up, filled, 68% on Mo, 27% on S", "0.03: down, filled, 52% on Mo, 41% on S, 7% on Li", "0.15: down, filled, 59% on Mo, 31% on S, 9% on Li"], "r²SCAN+rVV10 with spin–orbit coupling": ["0.03 (×2): filled", "0.12: filled", "0.97: filled", "1.02: filled"]}, "charge_correction_eV": 0.68, "nearest_atoms": ["Li 0.00 0.00 2.08", "Mo -1.59 0.91 -0.17", "Mo -0.02 -1.80 -0.17", "Mo 1.55 0.91 -0.17", "S 1.51 -2.64 1.46", "S -1.55 2.65 1.46", "S 3.03 0.00 1.46", "S 1.50 2.65 1.46", "S -3.08 0.00 1.46", "S -1.55 -2.64 1.46", "S -0.02 0.01 -1.70"], "next_states_found": [{"higher_by_eV": {"HSE06": 0.17}, "net_spin_μB": 0, "structure": "One Li lies 0.62 Å outwards and 0.29 Å sideways from a site of S, with 3 Mo at 2.75, 2.95 and 2.99 Å. Its moments are opposed (a broken-symmetry state), so this isn't a true gap between multiplets."}, {"higher_by_eV": {"HSE06": 0.28}, "net_spin_μB": 0, "structure": "One Li lies 0.63 Å outwards and 0.45 Å sideways from a site of S, with 3 Mo at 2.73 and 3.00 (×2) Å and 2 S at 2.75 and 2.77 Å."}]}], "lowest_neutral_shapes_of_the_search": [{"method": "r²SCAN+rVV10, roughly, in the small cell", "above_the_lowest_eV": 0.0, "net_spin_μB": 1, "structure": "One Li lies 0.81 Å outwards and 0.74 Å sideways from a site of S, with 2 S at 2.59 Å and 2 Mo at 2.92 and 2.94 Å. From it, that site's other neighbours are 1 Mo at 3.43 Å."}, {"method": "r²SCAN+rVV10, roughly, in the small cell", "above_the_lowest_eV": 0.02, "net_spin_μB": 1, "structure": "One Li lies 0.84 Å outwards and 0.63 Å sideways from a site of S, with 2 S at 2.65 and 2.75 Å and 3 Mo at 2.79, 3.24 and 3.26 Å."}], "run_times": ["r²SCAN+rVV10 single point in our DFT code (48 atoms): 16 s on 4 vCPUs (AMD EPYC).", "r²SCAN+rVV10 rough relaxations of the search, up to eight in turn, in our DFT code, 22 runs (48 atoms): 81 to 4,052 s each on 4 vCPUs (AMD EPYC 9755).", "relaxations with a learned potential, and not DFT (48 atoms): 3 s on one shared H100.", "r²SCAN+rVV10 single point in our DFT code, 6 runs (108 atoms): 25 to 123 s each on 16 vCPUs (AMD EPYC, AMD EPYC 9755).", "r²SCAN+rVV10 relaxation in our DFT code, 13 runs (108 atoms): 67 to 1,176 s each on 16 vCPUs (AMD EPYC 9755, Intel Xeon 6975P-C).", "HSE06 single point in our DFT code (108 atoms): 13 s on one H200.", "HSE06 relaxation in our DFT code, 14 runs (108 atoms): 11 to 30 s each on one H100.", "HSE06 search for a lower electronic state in our DFT code, 5 runs (108 atoms): 29 to 44 s each on one H100.", "r²SCAN+rVV10 search for a lower electronic state in our DFT code, 6 runs (108 atoms): 320 to 1,002 s each on 16 vCPUs (AMD EPYC 9755).", "screened hybrid single point in our DFT code (108 atoms): 22 s on one H200.", "screened hybrid single point with a search for a lower electronic state in our DFT code, 4 runs (108 atoms): 29 to 97 s each on one H100.", "rev-vdW-DF2 single point in our DFT code (108 atoms): 21 s on 16 vCPUs (AMD EPYC).", "rev-vdW-DF2 relaxation with a search for a lower electronic state in our DFT code, 4 runs (108 atoms): 90 to 251 s each on 16 vCPUs (AMD EPYC 9755, Intel Xeon 6975P-C, Intel Xeon Platinum 8488C).", "r²SCAN+rVV10 spin–orbit single point in our DFT code (108 atoms): 10 s on one H200.", "r²SCAN+rVV10 spin–orbit single point with a search for a lower electronic state in our DFT code, 4 runs (108 atoms): 16 to 44 s each on one H100."]}